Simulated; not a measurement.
{"formula": "CeCr2Al20", "space_group": "Fd-3m", "property": "shifts of the vibrations at Γ with pressure", "method": {"name": "harmonic modes at Γ, from force constants by displacements in r²SCAN, in cells with 2% less and more volume, with the shape and atoms relaxed, in the same magnetic order", "program": "The DFT code, with our own scripts for the modes and their slopes", "known_error": "In our only test on a metal, Sb, the slope was nearly twice the measured one, while in 14 insulators without moments, half of 62 measured slopes, all under 10 cm⁻¹ per GPa, were met within 0.4."}, "notes": ["A Grüneisen parameter is −d ln ν/d ln V, and a slope is that times the frequency over the bulk modulus, both at zero pressure and 0 K.", "In our tests, two codes' Grüneisen parameters differed by up to 0.15 for lines above 170 cm⁻¹, and mostly by up to 0.4 for those from 90 to 150, and none under 90 was compared. For a line near 90 cm⁻¹ that pressure softens fast, they were −5.9 and −4.4.", "In our tests on 20 non-magnetic metals in r²SCAN, 1.5 times the k-points along each axis changed the highest line's Grüneisen parameter by 3% or less in 18, and by 10 and 14% in the other two.", "The k-points can move a metal's low modes far: in our tests a denser mesh raised one by half in one metal, and made a large imaginary one real in another.", "The remaining notes are on the crystal's structure and ground state.", "r²SCAN leaves the 4f electron of trivalent Ce at the Fermi level, which can make an insulator a metal. A partly filled 4f shell has several states in r²SCAN, and a calculation can end in one that is up to 0.1 eV per atom above the lowest.", "r²SCAN can give a metal moments that are too large, or that the real one lacks, and can choose the wrong order."], "caution": "Some of these results are doubtful; see the notes after them.", "structure": {"origin_choice": 2, "cell": {"a": 14.375}, "sites": [["Ce", "8a", 0.125, 0.125, 0.125], ["Cr", "16d", 0.5, 0.5, 0.5], ["Al", "16c", 0, 0, 0], ["Al", "48f", 0.4894, 0.125, 0.125], ["Al", "96g", 0.0584, 0.0584, 0.3263]], "relaxed_in": "r²SCAN", "starting_structure": "a measured one from the Crystallography Open Database"}, "values": {"highest_mode_slope_cm-1_per_GPa": 6.9, "highest_mode_gruneisen_parameter": 1.54, "least_gruneisen_parameter_of_modes_from_50_cm-1": 0.5, "modes": [{"frequency_cm-1": 97, "symmetry": "A2g", "allowed_in": "neither Raman nor infrared", "gruneisen_parameter": 0.5, "slope_cm-1_per_GPa": 0.6, "kinetic_energy_and_motion": "Al 100%"}, {"frequency_cm-1": 100, "symmetry": "T2u", "allowed_in": "neither Raman nor infrared", "gruneisen_parameter": 1.8, "slope_cm-1_per_GPa": 2.0, "kinetic_energy_and_motion": "Al 91%"}, {"frequency_cm-1": 112, "symmetry": "Eu", "allowed_in": "neither Raman nor infrared", "gruneisen_parameter": 3.9, "slope_cm-1_per_GPa": 4.6, "kinetic_energy_and_motion": "Al 99%"}, {"frequency_cm-1": 115, "symmetry": "T1u", "allowed_in": "infrared", "gruneisen_parameter": 1.9, "slope_cm-1_per_GPa": 2.4, "kinetic_energy_and_motion": "Ce 71%, Al 18%"}, {"frequency_cm-1": 116, "symmetry": "T2g", "allowed_in": "Raman", "gruneisen_parameter": 1.8, "slope_cm-1_per_GPa": 2.2, "kinetic_energy_and_motion": "Ce 93%"}, {"frequency_cm-1": 124, "symmetry": "T2u", "allowed_in": "neither Raman nor infrared", "gruneisen_parameter": 3.0, "slope_cm-1_per_GPa": 3.9, "kinetic_energy_and_motion": "Al 97%"}, {"frequency_cm-1": 125, "symmetry": "T1u", "allowed_in": "infrared", "gruneisen_parameter": 3.7, "slope_cm-1_per_GPa": 4.9, "kinetic_energy_and_motion": "Al 95%"}, {"frequency_cm-1": 130, "symmetry": "T1g", "allowed_in": "neither Raman nor infrared", "gruneisen_parameter": 1.4, "slope_cm-1_per_GPa": 1.9, "kinetic_energy_and_motion": "Al 100%"}, {"frequency_cm-1": 161, "symmetry": "Eg", "allowed_in": "Raman", "gruneisen_parameter": 1.7, "slope_cm-1_per_GPa": 2.9, "kinetic_energy_and_motion": "Al 100%"}, {"frequency_cm-1": 164, "symmetry": "T2u", "allowed_in": "neither Raman nor infrared", "gruneisen_parameter": 1.6, "slope_cm-1_per_GPa": 2.8, "kinetic_energy_and_motion": "Al 78%, Cr 22%"}, {"frequency_cm-1": 166, "symmetry": "Eu", "allowed_in": "neither Raman nor infrared", "gruneisen_parameter": 1.4, "slope_cm-1_per_GPa": 2.6, "kinetic_energy_and_motion": "Al 84%, Cr 16%"}, {"frequency_cm-1": 173, "symmetry": "T2g", "allowed_in": "Raman", "gruneisen_parameter": 1.53, "slope_cm-1_per_GPa": 2.8, "kinetic_energy_and_motion": "Al 97%"}, {"frequency_cm-1": 177, "symmetry": "T1g", "allowed_in": "neither Raman nor infrared", "gruneisen_parameter": 1.36, "slope_cm-1_per_GPa": 2.6, "kinetic_energy_and_motion": "Al 100%"}, {"frequency_cm-1": 182, "symmetry": "T1g", "allowed_in": "neither Raman nor infrared", "gruneisen_parameter": 1.77, "slope_cm-1_per_GPa": 3.4, "kinetic_energy_and_motion": "Al 100%"}, {"frequency_cm-1": 183, "symmetry": "T1u", "allowed_in": "infrared", "gruneisen_parameter": 1.82, "slope_cm-1_per_GPa": 3.6, "kinetic_energy_and_motion": "Al 92%"}, {"frequency_cm-1": 197, "symmetry": "A1u", "allowed_in": "neither Raman nor infrared", "gruneisen_parameter": 1.97, "slope_cm-1_per_GPa": 4.2, "kinetic_energy_and_motion": "Al 100%"}, {"frequency_cm-1": 201, "symmetry": "Eu", "allowed_in": "neither Raman nor infrared", "gruneisen_parameter": 1.72, "slope_cm-1_per_GPa": 3.7, "kinetic_energy_and_motion": "Al 54%, Cr 46%"}, {"frequency_cm-1": 201, "symmetry": "T2u", "allowed_in": "neither Raman nor infrared", "gruneisen_parameter": 1.64, "slope_cm-1_per_GPa": 3.5, "kinetic_energy_and_motion": "Al 52%, Cr 48%"}, {"frequency_cm-1": 202, "symmetry": "T2g", "allowed_in": "Raman", "gruneisen_parameter": 1.64, "slope_cm-1_per_GPa": 3.5, "kinetic_energy_and_motion": "Al 98%"}, {"frequency_cm-1": 206, "symmetry": "T2u", "allowed_in": "neither Raman nor infrared", "gruneisen_parameter": 1.96, "slope_cm-1_per_GPa": 4.3, "kinetic_energy_and_motion": "Al 96%"}, {"frequency_cm-1": 217, "symmetry": "Eg", "allowed_in": "Raman", "gruneisen_parameter": 1.69, "slope_cm-1_per_GPa": 3.9, "kinetic_energy_and_motion": "Al 100%"}, {"frequency_cm-1": 218, "symmetry": "T1u", "allowed_in": "infrared", "gruneisen_parameter": 1.77, "slope_cm-1_per_GPa": 4.1, "kinetic_energy_and_motion": "Al 87%"}, {"frequency_cm-1": 222, "symmetry": "T1u", "allowed_in": "infrared", "gruneisen_parameter": 1.63, "slope_cm-1_per_GPa": 3.9, "kinetic_energy_and_motion": "Cr 67%, Al 32%"}, {"frequency_cm-1": 223, "symmetry": "Eu", "allowed_in": "neither Raman nor infrared", "gruneisen_parameter": 1.68, "slope_cm-1_per_GPa": 4.0, "kinetic_energy_and_motion": "Al 67%, Cr 33%"}, {"frequency_cm-1": 233, "symmetry": "T2g", "allowed_in": "Raman", "gruneisen_parameter": 1.83, "slope_cm-1_per_GPa": 4.5, "kinetic_energy_and_motion": "Al 99%"}, {"frequency_cm-1": 237, "symmetry": "A2u", "allowed_in": "neither Raman nor infrared", "gruneisen_parameter": 1.66, "slope_cm-1_per_GPa": 4.2, "kinetic_energy_and_motion": "Al 99%"}, {"frequency_cm-1": 240, "symmetry": "T1u", "allowed_in": "infrared", "gruneisen_parameter": 1.49, "slope_cm-1_per_GPa": 3.8, "kinetic_energy_and_motion": "Al 82%, Cr 17%"}, {"frequency_cm-1": 248, "symmetry": "T1g", "allowed_in": "neither Raman nor infrared", "gruneisen_parameter": 1.63, "slope_cm-1_per_GPa": 4.3, "kinetic_energy_and_motion": "Al 100%"}, {"frequency_cm-1": 253, "symmetry": "T1u", "allowed_in": "infrared", "gruneisen_parameter": 1.67, "slope_cm-1_per_GPa": 4.5, "kinetic_energy_and_motion": "Al 91%"}, {"frequency_cm-1": 254, "symmetry": "T2u", "allowed_in": "neither Raman nor infrared", "gruneisen_parameter": 1.54, "slope_cm-1_per_GPa": 4.2, "kinetic_energy_and_motion": "Al 99%"}, {"frequency_cm-1": 260, "symmetry": "T2g", "allowed_in": "Raman", "gruneisen_parameter": 1.67, "slope_cm-1_per_GPa": 4.6, "kinetic_energy_and_motion": "Al 99%"}, {"frequency_cm-1": 262, "symmetry": "T1g", "allowed_in": "neither Raman nor infrared", "gruneisen_parameter": 1.55, "slope_cm-1_per_GPa": 4.3, "kinetic_energy_and_motion": "Al 100%"}, {"frequency_cm-1": 264, "symmetry": "T1u", "allowed_in": "infrared", "gruneisen_parameter": 1.58, "slope_cm-1_per_GPa": 4.5, "kinetic_energy_and_motion": "Al 73%, Cr 26%"}, {"frequency_cm-1": 272, "symmetry": "A2u", "allowed_in": "neither Raman nor infrared", "gruneisen_parameter": 1.71, "slope_cm-1_per_GPa": 5.0, "kinetic_energy_and_motion": "Al 79%, Cr 21%"}, {"frequency_cm-1": 273, "symmetry": "A2u", "allowed_in": "neither Raman nor infrared", "gruneisen_parameter": 1.33, "slope_cm-1_per_GPa": 3.9, "kinetic_energy_and_motion": "Cr 52%, Al 48%"}, {"frequency_cm-1": 279, "symmetry": "A1g", "allowed_in": "Raman", "gruneisen_parameter": 1.94, "slope_cm-1_per_GPa": 5.8, "kinetic_energy_and_motion": "Al 100%"}, {"frequency_cm-1": 287, "symmetry": "Eg", "allowed_in": "Raman", "gruneisen_parameter": 1.71, "slope_cm-1_per_GPa": 5.2, "kinetic_energy_and_motion": "Al 100%"}, {"frequency_cm-1": 291, "symmetry": "T1u", "allowed_in": "infrared", "gruneisen_parameter": 1.66, "slope_cm-1_per_GPa": 5.2, "kinetic_energy_and_motion": "Al 99%"}, {"frequency_cm-1": 291, "symmetry": "T2u", "allowed_in": "neither Raman nor infrared", "gruneisen_parameter": 1.81, "slope_cm-1_per_GPa": 5.6, "kinetic_energy_and_motion": "Al 99%"}, {"frequency_cm-1": 298, "symmetry": "Eu", "allowed_in": "neither Raman nor infrared", "gruneisen_parameter": 1.74, "slope_cm-1_per_GPa": 5.5, "kinetic_energy_and_motion": "Al 96%"}, {"frequency_cm-1": 306, "symmetry": "A2u", "allowed_in": "neither Raman nor infrared", "gruneisen_parameter": 1.7, "slope_cm-1_per_GPa": 5.5, "kinetic_energy_and_motion": "Al 74%, Cr 26%"}, {"frequency_cm-1": 310, "symmetry": "T2g", "allowed_in": "Raman", "gruneisen_parameter": 1.68, "slope_cm-1_per_GPa": 5.5, "kinetic_energy_and_motion": "Al 100%"}, {"frequency_cm-1": 311, "symmetry": "Eu", "allowed_in": "neither Raman nor infrared", "gruneisen_parameter": 1.78, "slope_cm-1_per_GPa": 5.9, "kinetic_energy_and_motion": "Al 99%"}, {"frequency_cm-1": 320, "symmetry": "T1u", "allowed_in": "infrared", "gruneisen_parameter": 1.7, "slope_cm-1_per_GPa": 5.8, "kinetic_energy_and_motion": "Al 85%"}, {"frequency_cm-1": 322, "symmetry": "A1g", "allowed_in": "Raman", "gruneisen_parameter": 1.82, "slope_cm-1_per_GPa": 6.3, "kinetic_energy_and_motion": "Al 100%"}, {"frequency_cm-1": 324, "symmetry": "T2g", "allowed_in": "Raman", "gruneisen_parameter": 1.75, "slope_cm-1_per_GPa": 6.0, "kinetic_energy_and_motion": "Al 100%"}, {"frequency_cm-1": 334, "symmetry": "T2g", "allowed_in": "Raman", "gruneisen_parameter": 1.64, "slope_cm-1_per_GPa": 5.8, "kinetic_energy_and_motion": "Al 100%"}, {"frequency_cm-1": 335, "symmetry": "Eg", "allowed_in": "Raman", "gruneisen_parameter": 1.69, "slope_cm-1_per_GPa": 6.0, "kinetic_energy_and_motion": "Al 100%"}, {"frequency_cm-1": 355, "symmetry": "T1g", "allowed_in": "neither Raman nor infrared", "gruneisen_parameter": 1.39, "slope_cm-1_per_GPa": 5.3, "kinetic_energy_and_motion": "Al 100%"}, {"frequency_cm-1": 364, "symmetry": "T1u", "allowed_in": "infrared", "gruneisen_parameter": 1.75, "slope_cm-1_per_GPa": 6.8, "kinetic_energy_and_motion": "Al 99%"}, {"frequency_cm-1": 375, "symmetry": "T2u", "allowed_in": "neither Raman nor infrared", "gruneisen_parameter": 1.48, "slope_cm-1_per_GPa": 5.9, "kinetic_energy_and_motion": "Al 88%"}, {"frequency_cm-1": 385, "symmetry": "A1g", "allowed_in": "Raman", "gruneisen_parameter": 1.67, "slope_cm-1_per_GPa": 6.9, "kinetic_energy_and_motion": "Al 100%"}, {"frequency_cm-1": 386, "symmetry": "A2u", "allowed_in": "neither Raman nor infrared", "gruneisen_parameter": 1.73, "slope_cm-1_per_GPa": 7.1, "kinetic_energy_and_motion": "Al 100%"}, {"frequency_cm-1": 405, "symmetry": "T2g", "allowed_in": "Raman", "gruneisen_parameter": 1.54, "slope_cm-1_per_GPa": 6.7, "kinetic_energy_and_motion": "Al 100%"}, {"frequency_cm-1": 422, "symmetry": "T1u", "allowed_in": "infrared", "gruneisen_parameter": 1.54, "slope_cm-1_per_GPa": 6.9, "kinetic_energy_and_motion": "Al 78%, Cr 22%"}], "bulk_modulus_GPa": 94}, "ground_state": {"method": "r²SCAN", "program": "dft", "energy_above_hull_meV_per_atom": 0, "magnetic_order": "ferromagnetic"}, "notes_on_the_results": {"notes": ["If it's really a metal, free electrons largely hide the infrared lines.", "A separate calculation of its harmonic spectrum, by frozen waves, found no imaginary mode at its own wavevectors."]}, "run_times": {"this_property": ["r²SCAN relaxation in a fixed cell, 3 runs (46 atoms, 5×5×5 k-mesh, spin-polarised): from 2.0 min (2 steps) to 2.4 min (3 steps) on 16 vCPUs (AMD EPYC), summing to 6.6 min.", "r²SCAN finite-difference Γ-point phonons with their ground state, 3 runs (46 atoms, 5×5×5 k-mesh, spin-polarised): 46 to 61 min each on 16 vCPUs (Intel Xeon), summing to 2.8 h.", "Together these used 46 vCPU-hours."]}}